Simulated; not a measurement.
{"formula": "Na2Ni(CO3)(SO4)", "space_group": "P2_1/m", "property": "magnetic ground state among collinear orders", "method": {"name": "r²SCAN+U (U = 2.4 eV on Ni)", "program": "dft", "known_error": "On oxides and halides with a U in our tests, it told rightly whether a magnet has a net moment or is an antiferromagnet in 158 of 184, missed measured ordered moments by 0.3 μB on average, and gave an order to 10 of 11 that really have none. Its competing phases and elements may have used any of our builds. Put on one zero, their energies agreed within 0.13 meV per atom in nine of ten, but about one magnetic run in fifty ended in another state."}, "notes": ["The moments are spins alone, and a site's is that within a sphere whose radius is about 0.4 of its atom's shortest bond.", "A label such as O2 counts that element's sites, in the structure's order.", "In our tests on oxides of divalent Mn or Ni, the gap in r²SCAN with a U was mostly too narrow, by up to 1.8 eV."], "caution": "Some of these results are doubtful; see the notes after them.", "values": {"magnetic_order": "antiferromagnetic", "kind_of_order_is_decided_in_this_method": true, "net_moment_μB_per_formula_unit": 0.0, "site_moments_μB": {"Ni": [1.69, -1.69], "O2": [0.05, -0.05], "O5": [0.05, -0.05]}, "list_of_orders": [{"order": "the ground state's order (spins opposed in half of the Ni–Ni pairs at 4.80 Å, half at 5.05 Å, none at 5.17 Å and half at 7.40 Å)", "energy_meV_per_magnetic_atom": -4.4}, {"order": "spins opposed in half of the Ni–Ni pairs at 4.80 Å, half at 5.05 Å, all at 5.17 Å and half at 7.40 Å", "energy_meV_per_magnetic_atom": -4.3}, {"order": "spins opposed in all of the Ni–Ni pairs at 4.80 Å, all at 5.05 Å, none at 5.17 Å and all at 7.40 Å", "energy_meV_per_magnetic_atom": -0.3}, {"order": "spins opposed in all of the Ni–Ni pairs at 4.80 Å, all at 5.05 Å, none at 5.17 Å and none at 7.40 Å", "energy_meV_per_magnetic_atom": -0.3}, {"order": "parallel spins", "energy_meV_per_magnetic_atom": 0}]}, "structure": {"cell": {"a": 5.168, "b": 6.586, "c": 8.87, "beta": 91.49}, "sites": [["Na", "4f", 0.2293, 0.001, 0.283], ["Ni", "2e", 0.7792, 0.25, 0.1459], ["C", "2e", 0.7167, 0.25, 0.4168], ["S", "2e", 0.28, 0.25, 0.9222], ["O", "2e", 0.1633, 0.25, 0.0734], ["O", "2e", 0.5273, 0.25, 0.3161], ["O", "2e", 0.5686, 0.25, 0.9416], ["O", "2e", 0.6798, 0.25, 0.5555], ["O", "2e", 0.9448, 0.25, 0.3585], ["O", "4f", 0.1954, 0.0688, 0.8366]], "relaxed_in": "r²SCAN+U (U = 2.4 eV on Ni)", "starting_structure": "a calculated one from the Materials Project"}, "ground_state": {"method": "r²SCAN+U", "program": "dft", "energy_above_hull_meV_per_atom": 56}, "notes_on_the_results": {"notes": ["By their coarse meshes of k-points, the list's energies can be several meV off.", "Spins are opposed in half of the Ni–Ni pairs at 4.80 Å and in half at 5.05 Å. The spins form alternating (012) layers, 3.7 Å apart.", "This is the lowest state found from 11 collinear starts. The list's distances and energies, per Ni, are from rougher runs with fewer k-points, on the structure relaxed from parallel spins. With the full k-points, and relaxed only where that promised a gain, this state lies 4.4 meV per Ni below parallel spins. Relaxing this order promised next to no gain, so its structure is the one to which the parallel start relaxed. The list leaves out further states, from −0.1 up."]}}